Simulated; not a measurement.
{"material": "amorphous Al₆₁Si₃₉ oxide", "family": "silicate glasses and oxynitrides", "design": {"base": "Si", "second": "Al", "second_percent": 61, "third": null, "third_percent": 0, "fourth": null, "fourth_percent": 0, "nitrogen": 0}, "nominal_atomic_percent": {"Al": 22.63, "O": 62.89, "Si": 14.47}, "method": "One cell of this glass, which learned potentials quenched from the melt and DFT then relaxed. One cell's values scatter about the glass's. Springs kept the hot anions from pairing. So fast a quench leaves more disorder than a real glass has, and the composition may really crystallise or unmix. VASP then calculated the cells in r²SCAN+rVV10 at one k-point, without spin. A cell counts as relaxed if no force is over 0.15 eV/Å. A learned potential proposes how the ions follow a strain or a field, and directions in which it slides are pinned. That can leave one cell's modulus a fifth too high. The moduli are Voigt's averages, an upper bound. Neighbours are counted within 1.32 times the cation's usual distance to its three nearest anions, and their means are over the cations. The mean bond length averages each kind of bond's median. The formation energy is from the elements' crystals and molecules, whose runs had their own cutoff and k-meshes, with no correction. The electrons' responses are plain r²SCAN's. The spectrum is of independent electrons on a finer mesh, with the empty bands raised by HSE06's shift. Tauc's line is fitted where α is 30,000 to 200,000 per cm, and no gap is given where it ends well below the cells' lowest transitions. The index is at 633 nm, from ε∞ in a finite field, with that spectrum's dispersion.", "check_against_measurements": {"summary": "Against measurements on dense films and bulk glasses of oxides and oxynitrides, this method's mean error, and its root-mean-square error in a change, were: density 1% low and 5% (45 cases); Young's modulus 18% low and 21% (29 cases); index 1% high and 3% (34 cases); dielectric constant κ 3% low and 37% (76 cases); Tauc gap 13% low and 23% (31 cases, and 1 with no value). Over amorphous materials of all sorts, they were 1% high and 2% for 50 bond lengths, and 1% high and 13% for 53 coordination numbers. No formation energy or thermal conductivity was compared.", "properties": {"density": {"bar": "met", "least_change_taken_as_resolved": "12%"}, "Young's modulus": {"bar": "missed, with an error in a change of 21% (23% among films), against a bar of 11% and 64% for predicting no change", "least_change_taken_as_resolved": "26%"}, "refractive index": {"bar": "missed, with an error in a change of 4.1% among films, against a bar of 3.5% and 19% for predicting no change", "least_change_taken_as_resolved": "7%"}, "dielectric constant κ": {"bar": "missed, with an error in a change of 37% (45% among films), against a bar of 15% and 90% for predicting no change", "least_change_taken_as_resolved": "57%"}, "Tauc gap": {"bar": "missed, with an error in a change of 23%, against a bar of 9% and 39% for predicting no change", "least_change_taken_as_resolved": "26%"}, "mean bond length": {"bar": "missed, with an error in a change of 2.7% among films, against a bar of 2% and 22% for predicting no change", "least_change_taken_as_resolved": "4%"}, "mean coordination number": {"bar": "missed, with an error in a change of 13% (15% among films), against a bar of 10% and 69% for predicting no change", "least_change_taken_as_resolved": "17%"}}}, "atoms_in_the_cell": {"Al": 22, "O": 61, "Si": 14}, "density_g_per_cm3": 2.7, "youngs_modulus_gpa": 87.416, "mean_coordination": 4.167, "mean_bond_length_angstrom": 1.729, "formation_energy_ev_per_atom": -3.074, "static_dielectric_constant": 6.474, "refractive_index": 1.58, "tauc_gap_ev": 6.046, "bulk_modulus_gpa": 64.747, "shear_modulus_gpa": 34.282, "electronic_dielectric_constant": 2.466, "hse06_gap_between_levels_at_gamma_ev": 5.587, "failures": [], "structure_from_the_learned_potential": {"cubic_cell_side_angstrom": 10.668, "positions_angstrom": {"Al": [[2.079, 5.148, 9.623], [6.052, 6.99, 9.285], [6.209, 4.153, 5.809], [3.129, 2.654, 2.736], [7.659, 0.596, 2.899], [7.32, 3.316, 8.121], [3.033, 4.877, 5.143], [3.73, 7.373, 3.866], [9.432, 1.91, 5.47], [1.615, 10.308, 10.425], [10.338, 3.289, 8.855], [6.775, 6.365, 3.625], [7.497, 9.251, 7.651], [6.89, 1.778, 0.315], [9.859, 7.832, 6.131], [7.853, 6.177, 6.636], [3.302, 7.288, 7.225], [3.629, 1.47, 5.084], [8.821, 5.751, 9.561], [10.5, 7.862, 0.578], [8.331, 8.708, 2.421], [5.29, 8.809, 2.119]], "O": [[1.037, 8.623, 10.059], [6.736, 3.52, 0.377], [3.13, 0.953, 3.367], [8.433, 5.613, 0.556], [7.858, 1.279, 4.696], [9.154, 10.185, 3.132], [7.597, 6.487, 8.506], [0.891, 7.407, 1.859], [5.867, 0.415, 0.093], [8.751, 10.083, 8.561], [6.684, 4.925, 2.42], [6.692, 1.968, 2.307], [9.934, 3.533, 5.179], [10.046, 2.67, 1.298], [8.336, 0.853, 0.973], [8.802, 4.076, 9.036], [4.667, 6.461, 8.155], [0.245, 0.12, 0.704], [0.685, 4.834, 2.102], [8.133, 8.009, 6.564], [8.143, 7.301, 3.344], [5.933, 3.498, 4.278], [10.585, 0.741, 4.954], [8.976, 8.488, 0.859], [9.682, 6.035, 6.2], [6.292, 8.775, 8.959], [5.248, 0.896, 4.846], [6.829, 10.51, 6.702], [9.946, 1.63, 9.575], [2.81, 10.355, 1.024], [1.839, 0.228, 8.827], [1.391, 5.189, 5.489], [7.678, 4.425, 6.774], [5.346, 7.305, 3.127], [2.48, 5.817, 0.491], [9.167, 1.853, 7.241], [0.398, 4.089, 7.541], [10.355, 6.689, 9.692], [6.764, 9.702, 2.547], [1.172, 9.956, 3.149], [1.958, 2.636, 1.5], [3.668, 9.036, 3.089], [2.981, 8.948, 7.273], [0.139, 8.273, 7.498], [3.101, 0.851, 6.591], [3.103, 3.165, 4.477], [5.862, 4.16, 8.627], [3.205, 4.241, 8.735], [5.93, 6.115, 0.096], [4.326, 10.423, 8.839], [6.592, 5.944, 5.309], [2.805, 6.034, 3.187], [4.436, 4.481, 6.397], [6.388, 2.442, 6.668], [3.519, 6.769, 5.52], [0.768, 3.961, 10.168], [7.449, 1.778, 9.141], [10.438, 8.681, 4.807], [1.985, 6.626, 8.436], [4.958, 8.713, 0.405], [4.515, 3.376, 2.061]], "Si": [[0.719, 3.55, 1.147], [9.835, 1.238, 0.572], [6.531, 1.093, 5.766], [5.964, 3.375, 2.711], [8.754, 0.987, 8.54], [5.326, 9.84, 9.951], [3.041, 10.485, 7.825], [0.73, 7.64, 8.787], [10.524, 10.082, 4.074], [6.945, 5.06, 0.752], [0.003, 4.65, 6.064], [1.754, 6.061, 1.913], [2.626, 10.256, 2.598], [4.529, 4.728, 8.038]]}}, "structure_relaxed_by_dft": {"cubic_cell_side_angstrom": 10.648, "positions_angstrom": {"Al": [[2.061, 5.145, 9.609], [6.037, 6.978, 9.272], [6.187, 4.145, 5.811], [3.116, 2.661, 2.723], [7.642, 0.592, 2.896], [7.31, 3.3, 8.105], [3.031, 4.881, 5.126], [3.739, 7.364, 3.857], [9.416, 1.91, 5.462], [1.614, 10.29, 10.405], [10.324, 3.278, 8.84], [6.775, 6.352, 3.623], [7.487, 9.225, 7.635], [6.874, 1.773, 0.32], [9.842, 7.808, 6.109], [7.833, 6.16, 6.624], [3.297, 7.273, 7.212], [3.622, 1.483, 5.065], [8.81, 5.734, 9.541], [10.48, 7.847, 0.569], [8.323, 8.688, 2.41], [5.282, 8.787, 2.107]], "O": [[1.043, 8.607, 10.04], [6.73, 3.51, 0.373], [3.127, 0.964, 3.356], [8.434, 5.592, 0.56], [7.845, 1.281, 4.688], [9.141, 10.166, 3.121], [7.581, 6.47, 8.492], [0.874, 7.404, 1.867], [5.851, 0.414, 0.089], [8.739, 10.053, 8.548], [6.681, 4.912, 2.427], [6.679, 1.964, 2.305], [9.924, 3.527, 5.157], [10.017, 2.664, 1.309], [8.315, 0.846, 0.976], [8.785, 4.061, 9.016], [4.654, 6.448, 8.15], [0.249, 0.117, 0.711], [0.676, 4.829, 2.116], [8.12, 7.988, 6.545], [8.147, 7.284, 3.342], [5.909, 3.489, 4.282], [10.567, 0.737, 4.952], [8.95, 8.475, 0.838], [9.659, 6.017, 6.19], [6.274, 8.757, 8.931], [5.233, 0.882, 4.832], [6.825, 10.478, 6.68], [9.928, 1.627, 9.564], [2.82, 10.344, 1.012], [1.822, 0.239, 8.807], [1.394, 5.204, 5.485], [7.668, 4.407, 6.756], [5.345, 7.282, 3.109], [2.463, 5.822, 0.492], [9.144, 1.85, 7.228], [0.399, 4.084, 7.53], [10.341, 6.672, 9.671], [6.755, 9.677, 2.538], [1.177, 9.944, 3.134], [1.949, 2.632, 1.487], [3.671, 9.022, 3.077], [2.963, 8.93, 7.271], [0.13, 8.26, 7.479], [3.086, 0.857, 6.567], [3.096, 3.175, 4.463], [5.856, 4.147, 8.613], [3.197, 4.226, 8.748], [5.928, 6.113, 0.11], [4.317, 10.416, 8.812], [6.568, 5.936, 5.306], [2.806, 6.023, 3.188], [4.414, 4.469, 6.395], [6.367, 2.429, 6.664], [3.529, 6.765, 5.51], [0.749, 3.966, 10.156], [7.435, 1.768, 9.129], [10.433, 8.656, 4.789], [1.988, 6.607, 8.414], [4.946, 8.683, 0.391], [4.506, 3.379, 2.05]], "Si": [[0.707, 3.551, 1.15], [9.815, 1.232, 0.579], [6.517, 1.087, 5.752], [5.951, 3.371, 2.713], [8.741, 0.977, 8.528], [5.311, 9.821, 9.922], [3.024, 10.474, 7.804], [0.735, 7.628, 8.762], [10.513, 10.062, 4.063], [6.942, 5.046, 0.76], [0.008, 4.646, 6.049], [1.743, 6.06, 1.921], [2.631, 10.244, 2.588], [4.516, 4.712, 8.039]]}}, "run_times": ["melt and quench on the learned potential PET-MAD-S 1.6, 6 runs (97 atoms): 4,345 to 4,601 s each on 4 vCPUs (Intel Xeon).", "r²SCAN+rVV10 relaxation in VASP, 6 runs (97 atoms): 208 to 385 s each on 16 vCPUs (AMD EPYC, Intel Xeon).", "r²SCAN response to a field in VASP, 4 runs (97 atoms): 440 to 895 s each on 16 vCPUs (AMD EPYC, Intel Xeon).", "r²SCAN response to a field in VASP (again, by damped steps, as the Born charges had missed their sum rule) (97 atoms): 860 s on 16 vCPUs (AMD EPYC).", "r²SCAN+rVV10 force constants in VASP, 4 runs (97 atoms): 402 to 778 s each on 16 vCPUs (AMD EPYC).", "r²SCAN+rVV10 elastic constants in VASP, 6 runs (97 atoms): 532 to 1,003 s each on 16 vCPUs (AMD EPYC, Intel Xeon).", "HSE06 levels in VASP, 4 runs (97 atoms): 113 to 184 s each on 16 vCPUs (AMD EPYC, Intel Xeon).", "r²SCAN optical spectrum in VASP, 4 runs (97 atoms): 339 to 638 s each on 16 vCPUs (AMD EPYC)."]}